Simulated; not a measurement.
{"material": "amorphous SiO₂/largely crystalline HfO₂ with an oxide layer of 75% Ga and 25% Y", "family": "dipole layers between amorphous silica and largely crystalline hafnia", "design": {"dopant": "Ga", "codopant": "Y", "share": 25}, "added_cations_1e14_per_cm2": {"Ga": 5.44, "Y": 1.81}, "method": "Learned potentials made this structure. NEP89 quenched the two films, and PET-MAD relaxed them, and then, with every mass set to 25 u, melted the middle of the stack at 5000 K, held it at 3200 K for 4.5 ps, cooled it to 1400 K in 9 ps and then to 100 K, and relaxed it. r²SCAN at 500 eV (PAW, Γ point, dipole correction) then relaxed it for up to 12 steps, towards 0.12 eV/Å. Atoms tagged 0 stayed where the potentials put them, and those tagged 2 moved as one body. The undoped stacks' and crystalline oxides' values were calculated beforehand in the DFT code, with the same PAW files. A threshold shift is the vacuum step of a blank, which is the same stack with a layer of HfO₂, less this stack's.", "check_against_measurements": "This method missed its check: for six elements, differences between mean shifts were 0.32 V off, where 0.25 was allowed and predicting no change gives 0.44. That supports a large change's direction, and not its size. The other quantities are unchecked. No measured shift was compared for Ga. Measured with Y alone, in other stacks: −0.14 V for 0.1 nm of its oxide, and −0.22 V for 0.7 nm (Zheng et al., IEEE Transactions on Electron Devices, 2022).", "limits": "There is no silicon channel, gate metal or fixed charge, and the layer was put at the interface by hand. The potentials have no explicit long-range electrostatics. PET-MAD's energies favour large dipoles more than r²SCAN's do, so it probably exaggerates differences between layers. The slab's free faces can set its gap. The melt's height is fixed by an assumed volume for each oxide, which the added thickness mostly repeats.", "note": "This is one small glass. Its step scatters from glass to glass by 0.6 to 1.2 V, depending on the layer, so only the mean of many is a prediction. A state's shares are as the DFT code divides it among the atoms, and another division would give other shares.", "zero_of_the_shifts": "The blank only adds HfO₂ to HfO₂, which should shift nothing, yet its vacuum step lies 0.26 ± 0.05 V from that of the stack with no layer, for an unknown cause. So the zero of these shifts is unsure by about that much, and those from the blank were mostly more negative than the measured ones. This layer's mean shift is negative from the blank and positive from the stack with no layer, so the calculation doesn't show which way it moves a threshold.", "threshold_shift_of_all_cells_V": {"mean": -0.03, "standard_error": 0.063, "cells": 128, "mean_from_the_stack_with_no_layer": 0.234}, "r2SCAN": {"vacuum_step_hafnia_less_silica_eV": -1.638, "slab_gap_eV": 4.03, "highest_filled_state_shares": {"Si": 0.0, "O": 0.94, "Hf": 0.06, "Ga": 0.0, "Y": 0.0}, "lowest_empty_state_shares": {"Si": 0.04, "O": 0.57, "Hf": 0.13, "Ga": 0.21, "Y": 0.05}, "threshold_shift_V": -0.445, "largest_force_left_eV_per_angstrom": 0.248, "dopants": {"Ga": {"effective_coordination_number": 3.9, "oxygen_bond_angstrom": 1.854, "share_of_its_oxygens_on_Si": 0.38, "share_of_its_oxygens_on_Hf": 0.52}, "Y": {"effective_coordination_number": 4.08, "oxygen_bond_angstrom": 2.195, "share_of_its_oxygens_on_Si": 0.56, "share_of_its_oxygens_on_Hf": 0.33}}, "Si_O_Si_bridges": 42, "oxygens_on_one_Si": 12, "O_O_bonds": 0}, "structure_from_the_learned_potentials": {"cell_angstrom": [10.5, 10.5, 29.0], "elements": "Si Si Si O O Si O Si O O O O O Si O Si O Si O O O Si O O Si O O O O O Si Si Si O Si Si O Si O O O O Si O Si O O O O O Si Si O O O Si Si O O O Si O O Si O O O O O O O O Hf O O O Hf O O O O O O O O O O O Hf Hf O O O O Hf O Hf Hf Hf Hf Hf O O O O Hf O Hf O Hf Hf O O O O Hf O O Hf O Hf Hf Hf O O Hf Hf O Hf Hf O O O O Hf O O O O O O O O O O O Ga Ga O Ga O Y O Ga O O Ga O O Ga O Y O O", "tags": "10000010011110101010001000001111110011000001101000111111111011110110100012221221221222211111122111212121121212221121112221122111221221211122122111111111111111111111", "positions_angstrom": [[4.53, 8.735, 12.388], [4.351, 6.326, 8.97], [2.448, 8.462, 8.121], [2.838, 4.144, 6.281], [7.627, 9.33, 5.423], [5.653, 1.527, 7.87], [5.366, 0.5, 9.072], [7.677, 0.293, 6.118], [6.146, 0.677, 6.551], [1.563, 5.805, 12.452], [6.071, 8.947, 12.829], [3.899, 6.242, 10.559], [3.605, 9.966, 13.007], [7.079, 5.138, 6.223], [8.172, 9.827, 11.518], [1.261, 4.443, 6.531], [3.653, 4.572, 12.784], [0.442, 7.311, 6.472], [4.506, 8.962, 10.755], [1.574, 8.473, 6.737], [0.241, 3.421, 5.73], [9.214, 2.897, 6.046], [8.655, 5.524, 12.456], [8.537, 1.519, 5.387], [8.112, 7.9, 6.053], [5.745, 7.101, 8.811], [7.882, 7.853, 7.674], [10.353, 6.924, 7.922], [9.88, 4.482, 10.268], [2.106, 1.734, 12.606], [0.001, 7.796, 9.35], [9.396, 10.286, 10.592], [6.936, 7.271, 16.333], [10.281, 6.954, 10.705], [7.291, 6.694, 8.663], [4.309, 4.074, 6.959], [7.313, 0.504, 13.662], [7.565, 9.514, 12.969], [3.362, 9.729, 8.469], [4.557, 2.524, 7.272], [8.149, 4.062, 5.662], [8.451, 0.153, 7.535], [8.473, 1.536, 8.404], [9.613, 9.136, 9.481], [4.172, 10.219, 9.783], [7.405, 5.312, 7.815], [1.516, 8.321, 9.422], [3.285, 7.091, 8.035], [7.002, 2.208, 8.473], [9.685, 7.836, 5.619], [6.13, 1.539, 14.044], [9.188, 5.78, 10.942], [7.92, 6.386, 10.098], [2.386, 1.012, 15.98], [10.109, 2.504, 12.584], [0.694, 1.726, 11.694], [3.524, 0.973, 12.374], [8.953, 1.161, 9.874], [0.872, 2.374, 10.196], [4.376, 4.826, 8.394], [2.86, 5.399, 11.515], [6.681, 8.741, 15.746], [4.886, 1.696, 13.001], [0.817, 3.931, 9.704], [0.984, 4.418, 8.15], [3.538, 0.846, 10.758], [9.856, 5.834, 14.874], [9.368, 2.627, 7.644], [9.69, 1.621, 15.844], [7.318, 6.586, 5.489], [1.026, 5.926, 5.893], [5.529, 4.662, 6.034], [1.281, 10.014, 19.55], [3.806, 6.479, 21.791], [6.293, 1.233, 23.55], [3.806, 9.979, 21.792], [6.773, 3.091, 19.449], [6.335, 6.48, 21.593], [1.088, 6.475, 21.614], [5.208, 4.84, 19.737], [6.292, 4.731, 23.547], [3.493, 1.226, 23.611], [3.877, 8.795, 16.098], [8.732, 8.227, 23.613], [1.047, 4.726, 23.57], [6.293, 8.236, 23.543], [9.062, 2.972, 21.799], [2.795, 2.968, 17.899], [6.689, 10.067, 19.478], [3.935, 8.228, 18.299], [5.216, 8.205, 19.884], [2.44, 1.264, 19.807], [8.376, 7.149, 17.026], [6.334, 9.986, 21.589], [2.344, 6.476, 23.194], [7.776, 8.184, 19.597], [1.394, 6.378, 19.527], [0.855, 6.642, 15.886], [10.18, 1.224, 22.093], [9.198, 1.314, 17.96], [7.585, 9.978, 23.178], [3.096, 6.441, 17.877], [1.089, 9.978, 21.613], [7.74, 4.827, 19.43], [5.524, 1.137, 15.55], [2.344, 2.975, 23.193], [0.963, 3.528, 14.877], [10.177, 4.724, 22.096], [0.359, 6.824, 17.82], [7.585, 6.477, 23.18], [2.344, 9.977, 23.194], [9.062, 9.975, 21.797], [10.438, 8.281, 19.967], [2.74, 9.946, 18.042], [6.337, 2.976, 21.591], [1.255, 3.073, 19.508], [4.989, 4.45, 16.217], [5.163, 1.119, 19.975], [7.585, 2.974, 23.179], [3.492, 8.226, 23.61], [4.924, 4.729, 22.074], [3.977, 4.586, 18.091], [6.692, 6.464, 19.524], [1.09, 2.971, 21.611], [3.808, 2.978, 21.795], [9.327, 8.42, 18.252], [3.838, 1.245, 18.419], [2.526, 5.764, 15.195], [4.923, 8.23, 22.072], [4.925, 1.229, 22.073], [2.46, 8.174, 19.71], [1.048, 8.228, 23.571], [8.731, 4.724, 23.611], [0.078, 4.742, 19.989], [10.178, 8.227, 22.096], [7.761, 1.344, 19.623], [10.396, 1.233, 19.904], [6.895, 6.294, 14.986], [1.049, 1.228, 23.57], [8.735, 1.223, 23.612], [0.264, 2.709, 17.802], [9.062, 6.476, 21.801], [3.491, 4.728, 23.608], [0.068, 10.046, 17.915], [1.026, 8.519, 15.559], [2.546, 4.71, 19.638], [2.231, 9.727, 16.087], [0.988, 2.155, 16.132], [6.866, 2.948, 14.499], [8.512, 6.663, 13.91], [0.232, 0.17, 11.445], [4.639, 5.816, 14.396], [7.705, 2.76, 17.454], [1.94, 4.616, 13.806], [4.107, 7.354, 13.032], [8.064, 10.041, 17.914], [5.383, 9.878, 16.094], [5.279, 2.767, 18.064], [5.85, 6.918, 17.577], [6.214, 3.03, 16.35], [2.17, 4.472, 10.392], [9.285, 3.219, 14.333], [5.273, 10.104, 17.961], [8.533, 8.448, 13.681]]}, "structure_after_r2SCAN": {"cell_angstrom": [10.5, 10.5, 29.0], "elements": "Si Si Si O O Si O Si O O O O O Si O Si O Si O O O Si O O Si O O O O O Si Si Si O Si Si O Si O O O O Si O Si O O O O O Si Si O O O Si Si O O O Si O O Si O O O O O O O O Hf O O O Hf O O O O O O O O O O O Hf Hf O O O O Hf O Hf Hf Hf Hf Hf O O O O Hf O Hf O Hf Hf O O O O Hf O O Hf O Hf Hf Hf O O Hf Hf O Hf Hf O O O O Hf O O O O O O O O O O O Ga Ga O Ga O Y O Ga O O Ga O O Ga O Y O O", "tags": "10000010011110101010001000001111110011000001101000111111111011110110100012221221221222211111122111212121121212221121112221122111221221211122122111111111111111111111", "positions_angstrom": [[4.521, 8.926, 12.412], [4.351, 6.326, 8.97], [2.448, 8.462, 8.121], [2.838, 4.144, 6.281], [7.627, 9.33, 5.423], [5.653, 1.527, 7.87], [5.37, 0.514, 9.077], [7.677, 0.293, 6.118], [6.146, 0.677, 6.551], [1.586, 6.09, 12.307], [6.078, 9.064, 12.844], [3.921, 6.302, 10.54], [3.659, 10.21, 13.004], [7.079, 5.138, 6.223], [8.105, 9.872, 11.38], [1.261, 4.443, 6.531], [3.603, 4.694, 12.684], [0.442, 7.311, 6.472], [4.495, 9.073, 10.782], [1.574, 8.473, 6.737], [0.241, 3.421, 5.73], [9.214, 2.897, 6.046], [8.788, 5.639, 12.528], [8.537, 1.519, 5.387], [8.112, 7.9, 6.053], [5.745, 7.101, 8.811], [7.882, 7.853, 7.674], [10.353, 6.924, 7.922], [9.892, 4.528, 10.292], [2.038, 1.812, 12.532], [0.002, 7.829, 9.32], [9.397, 10.296, 10.53], [6.89, 7.543, 16.208], [10.229, 7.041, 10.688], [7.291, 6.694, 8.663], [4.309, 4.074, 6.959], [7.252, 0.755, 13.444], [7.545, 9.713, 12.874], [3.362, 9.729, 8.469], [4.557, 2.524, 7.272], [8.149, 4.062, 5.662], [8.451, 0.153, 7.535], [8.473, 1.536, 8.404], [9.623, 9.174, 9.398], [4.144, 10.274, 9.764], [7.405, 5.312, 7.815], [1.524, 8.315, 9.425], [3.285, 7.091, 8.035], [7.002, 2.208, 8.473], [9.685, 7.836, 5.619], [6.108, 1.854, 13.792], [9.2, 5.834, 10.949], [7.885, 6.357, 10.121], [2.498, 1.607, 15.703], [9.984, 2.445, 12.404], [0.657, 1.716, 11.602], [3.492, 1.157, 12.264], [8.986, 1.203, 9.861], [0.874, 2.385, 10.121], [4.376, 4.826, 8.394], [2.826, 5.494, 11.434], [6.815, 9.042, 15.66], [4.845, 1.964, 12.776], [0.804, 3.947, 9.69], [0.984, 4.418, 8.15], [3.455, 0.931, 10.661], [10.188, 6.508, 14.835], [9.368, 2.627, 7.644], [9.698, 1.972, 15.613], [7.318, 6.586, 5.489], [1.026, 5.926, 5.893], [5.529, 4.662, 6.034], [1.312, 10.587, 19.243], [3.843, 7.059, 21.49], [6.33, 1.813, 23.249], [3.843, 10.559, 21.492], [6.792, 3.616, 19.186], [6.372, 7.06, 21.293], [1.125, 7.055, 21.314], [5.231, 5.422, 19.406], [6.329, 5.311, 23.247], [3.53, 1.806, 23.31], [4.018, 9.311, 15.873], [8.77, 8.807, 23.313], [1.084, 5.306, 23.27], [6.33, 8.816, 23.243], [9.099, 3.552, 21.498], [2.867, 3.565, 17.624], [6.73, 10.624, 19.222], [3.933, 8.78, 18.031], [5.248, 8.735, 19.569], [2.475, 1.842, 19.497], [8.089, 7.39, 17.292], [6.372, 10.566, 21.289], [2.381, 7.056, 22.893], [7.807, 8.794, 19.452], [1.376, 6.957, 19.228], [1.236, 7.241, 15.773], [10.217, 1.804, 21.793], [9.244, 1.807, 17.709], [7.622, 10.558, 22.877], [2.922, 7.047, 17.505], [1.126, 10.558, 21.312], [7.773, 5.322, 19.286], [5.589, 1.531, 15.338], [2.381, 3.555, 22.893], [0.821, 3.881, 14.544], [10.214, 5.304, 21.795], [0.309, 7.473, 17.547], [7.622, 7.057, 22.88], [2.381, 10.557, 22.894], [9.099, 10.555, 21.496], [10.454, 8.859, 19.69], [2.78, 10.515, 17.744], [6.374, 3.556, 21.29], [1.321, 3.655, 19.194], [5.09, 4.844, 15.922], [5.202, 1.712, 19.687], [7.622, 3.554, 22.879], [3.53, 8.806, 23.309], [4.961, 5.309, 21.774], [4.025, 5.204, 17.746], [6.786, 7.003, 19.192], [1.127, 3.551, 21.311], [3.845, 3.558, 21.494], [9.306, 8.928, 18.034], [3.873, 1.818, 18.115], [2.731, 6.019, 15.084], [4.96, 8.81, 21.771], [4.962, 1.809, 21.773], [2.48, 8.75, 19.432], [1.086, 8.808, 23.27], [8.768, 5.304, 23.311], [0.121, 5.313, 19.674], [10.215, 8.807, 21.795], [7.808, 1.887, 19.35], [10.437, 1.796, 19.612], [7.077, 6.581, 14.882], [1.086, 1.808, 23.27], [8.772, 1.803, 23.312], [0.33, 3.2, 17.504], [9.1, 7.056, 21.501], [3.528, 5.308, 23.308], [0.068, 10.554, 17.654], [1.282, 9.074, 15.255], [2.589, 5.327, 19.297], [2.447, 10.317, 15.736], [0.977, 2.59, 15.847], [6.829, 3.295, 14.146], [8.736, 6.987, 13.871], [0.248, 0.142, 11.372], [4.836, 5.911, 14.05], [7.77, 3.268, 17.156], [1.921, 5.039, 13.758], [4.032, 7.575, 13.042], [8.066, 10.559, 17.631], [5.583, 10.28, 15.916], [5.325, 3.309, 17.783], [5.63, 7.232, 17.293], [6.278, 3.432, 16.088], [2.145, 4.511, 10.372], [9.207, 3.417, 14.0], [5.319, 10.64, 17.722], [8.596, 8.764, 13.62]]}, "run_times": ["melt and quench of 2 cells with the learned potential PET-MAD, 64 runs (164 atoms): 2,656 to 9,174 s each on 4 vCPUs (AMD EPYC, Intel Xeon).", "r²SCAN relaxation, 128 runs (164 atoms): 116 to 869 s each on 16 vCPUs (AMD EPYC, Intel Xeon).", "HSE06 single point, 4 runs (164 atoms): 796 to 1,583 s each on 16 vCPUs (Intel Xeon)."]}